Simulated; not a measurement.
{"formula": "Pb2Ti4O9F2", "space_group": "C2/m", "property": "surface energy and band edges", "of": {"face": "(1 1 0)", "termination": "Pb, with O at 0.23 Å beneath it as cut"}, "method": {"name": "r²SCAN on a slab, with HSE06 for the band edges that are marked so", "program": "dft", "known_error": "In our tests on ten faces, ionisation energies were on average 0.4 eV off in HSE06 and 0.8 in r²SCAN, and up to 1.1 and 1.7 too low (MgO), and seven faces' affinities 0.3 and 0.4 eV off on average, and up to 0.9 and 1.2; the surface energy is untested."}, "notes": ["The cut breaks 6.8 Ti–O (1.93 to 1.96 Å), 3.4 Pb–F (2.57 Å) and 3.4 Pb–O (2.50 Å) bonds per nm², besides 3.4 Pb–O (2.91 Å) contacts, for the two new faces together.", "The slab is bare and stoichiometric. A learned potential (PET-OMat) chose its cut and starting positions, from which r²SCAN relaxed it, with its middle held. A reconstruction may have been missed.", "The remaining notes are on the crystal's structure and ground state.", "The gap in r²SCAN is typically 20 to 30% too narrow, by our tests."], "values": {"surface_energy_J_per_m2": 0.68, "ionisation_energy_eV": 6.55, "electron_affinity_eV": 3.82, "ionisation_energy_hse06_eV": 7.11, "electron_affinity_hse06_eV": 3.37, "gap_at_face_eV": 2.73, "tensile_surface_stress_averaged_over_directions_N_per_m": 1.0, "outer_atoms_move_out_from_slab_middle_A": {"Pb": -0.27}}, "structure": {"cell": {"a": 14.771, "b": 3.819, "c": 10.272, "beta": 133.09}, "sites": [["Pb", "4i", 0.4166, 0, 0.1605], ["Ti", "4i", 0.1214, 0, 0.5469], ["Ti", "4i", 0.16, 0, 0.2255], ["O", "2a", 0, 0, 0], ["O", "4i", 0.0617, 0, 0.6632], ["O", "4i", 0.1202, 0, 0.3527], ["O", "4i", 0.3021, 0, 0.758], ["O", "4i", 0.3517, 0, 0.4293], ["F", "4i", 0.2147, 0, 0.064]], "relaxed_in": "r²SCAN", "starting_structure": "a calculated one from the Materials Project", "slab": {"atoms": 85, "thickness_A": 18.0, "surface_cell": {"a": 7.63, "b": 7.75, "gamma": 96.2}}}, "ground_state": {"method": "r²SCAN", "program": "dft", "energy_above_hull_meV_per_atom": 0, "magnetic_order": "none"}, "notes_on_the_results": {"notes": ["The values leave out spin–orbit coupling, which takes the crystal's gap from 2.73 to 2.72 eV, and can move both band edges."]}, "run_times": {"this_property": ["The learned potential PET-OMat, first guess at the structure, which DFT may not use (17 atoms): 9 s on 4 vCPUs (AMD EPYC).", "The learned potential PET-OMat, screening and relaxations of candidate slabs, 4 runs: from 81 s (at most 128 atoms, 1 face) to 8.3 min (at most 128 atoms, 16 faces) on 16 vCPUs (AMD EPYC), summing to 17 min.", "r²SCAN relaxation in a fixed cell, 6 runs (cell with vacuum): from 26 s (68 atoms, 6 k-points, 8 steps) to 3.6 min (85 atoms, 9 k-points, 8 steps) on 16 vCPUs, summing to 8.8 min.", "r²SCAN single point, 10 runs: from 7 s (51 atoms, 4 k-points, cell with vacuum) to 59 s (102 atoms, 6 k-points, cell with vacuum) on 16 vCPUs, summing to 5.1 min.", "r²SCAN single point, 2 runs (17 atoms): 11 s (63 k-points) and 14 s (52 k-points) on 4 vCPUs (Intel Xeon).", "r²SCAN single point with band energies, 3 runs (cell with vacuum): from 1.7 min (102 atoms, 6 k-points, bands at 17 k-points) to 1.9 min (153 atoms, 4 k-points, bands at 14 k-points) on 16 vCPUs (Intel Xeon), summing to 5.5 min.", "r²SCAN single point with band energies, 2 runs (17 atoms, bands at 1 k-point): 9 s (60 k-points) and 9 s (40 k-points) on 4 vCPUs (Intel Xeon).", "HSE06 single point with band energies (17 atoms, 60 k-points, bands at 5 k-points): 34 s on 16 vCPUs (Intel Xeon).", "HSE06 single point, 3 runs (4 k-points, cell with vacuum): from 64 s (51 atoms) to 6.7 min (102 atoms) on 16 vCPUs (Intel Xeon), summing to 11 min.", "Together these used 13 vCPU-hours.", "These runs were for 3 cuts of its faces together."]}}